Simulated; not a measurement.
{"formula": "Co(HSeO3)2·2H2O", "space_group": "P2_1/c", "property": "infrared spectrum", "method": {"name": "r²SCAN+U+rVV10 (U = 2.3 eV on Co), from the harmonic vibrations at Γ and the Born charges, with those charges from Berry phases, and with the electronic permittivity in HSE06", "program": "dft", "known_error": "In our tests of r²SCAN on 200 measured infrared and Raman lines of 41 crystals, half of the frequencies were within 1.6% and nine in ten within 7%, soft ones worst, but no intensity was compared with a measurement; none of those tests was on a magnet."}, "notes": ["By symmetry, the optical modes are 24Ag + 24Bg, seen in Raman spectra alone; and 26Au + 25Bu, seen in infrared spectra alone.", "Only a few kinds of bond are examined in naming a mode's motion, so it may also stretch others.", "The lines are at their harmonic, transverse frequencies. Stability away from Γ wasn't calculated. Intensities are areas, averaged over directions and for a mole of the formula as it's written. A relative one has the largest as 100, and is null where symmetry forbids the line. Brackets give the direction of the field that is absorbed. Only the main shares of the kinetic energy are given.", "Harmonic stretches of bonds to H lie several per cent above the real ones.", "The remaining notes are on the crystal's structure and ground state.", "In our tests on oxides, the gap in r²SCAN with a U missed measured ones by 0.5 eV on average, and was about as often too wide as too narrow.", "r²SCAN+U+rVV10 can choose the wrong magnetic order, or give one to a crystal that really has none."], "caution": "Some of these results are doubtful; see the notes after them.", "structure": {"cell": {"a": 7.067, "b": 6.795, "c": 8.318, "beta": 120.32}, "sites": [["Co", "2a", 0, 0, 0], ["H", "4e", 0.1178, 0.2149, 0.3746], ["H", "4e", 0.2089, 0.161, 0.5853], ["H", "4e", 0.5051, 0.0287, 0.2371], ["Se", "4e", 0.333, 0.7355, 0.39], ["O", "4e", 0.0795, 0.6794, 0.3447], ["O", "4e", 0.2008, 0.2324, 0.0034], ["O", "4e", 0.2896, 0.5669, 0.7545], ["O", "4e", 0.3451, 0.5452, 0.2441]], "relaxed_in": "r²SCAN+U+rVV10 (U = 2.3 eV on Co)", "starting_structure": "a calculated one from the Materials Project"}, "values": {"infrared_active_lines": 51, "strongest_line_cm-1": 3184, "its_intensity_km_per_mol": 4050, "total_intensity_km_per_mol": 17254, "highest_polar_longitudinal_frequency_cm-1": 3549, "lines": [{"frequency_cm-1": 62, "symmetry": "Ag", "relative_intensity": null, "raman_active": true, "kinetic_energy": "Se 59%, O 40%", "motion": "shifts HSeO₃ groups"}, {"frequency_cm-1": 67, "symmetry": "Bg", "relative_intensity": null, "raman_active": true, "kinetic_energy": "Se 59%, O 40%", "motion": "shifts HSeO₃ groups"}, {"frequency_cm-1": 81, "symmetry": "Au (∥ b)", "relative_intensity": 0, "raman_active": false, "kinetic_energy": "Se 45%, O 39%", "motion": "shifts HSeO₃ groups"}, {"frequency_cm-1": 83, "symmetry": "Ag", "relative_intensity": null, "raman_active": true, "kinetic_energy": "O 60%, Se 37%"}, {"frequency_cm-1": 84, "symmetry": "Bu (⊥ b)", "relative_intensity": 0, "raman_active": false, "kinetic_energy": "Se 44%, O 41%"}, {"frequency_cm-1": 89, "symmetry": "Bg", "relative_intensity": null, "raman_active": true, "kinetic_energy": "O 60%, Se 39%"}, {"frequency_cm-1": 98, "symmetry": "Bu (⊥ b)", "relative_intensity": 0, "raman_active": false, "kinetic_energy": "O 72%"}, {"frequency_cm-1": 115, "symmetry": "Au (∥ b)", "relative_intensity": 0, "raman_active": false, "kinetic_energy": "Se 47%, O 31%, Co 20%", "motion": "shifts HSeO₃ groups"}, {"frequency_cm-1": 117, "symmetry": "Ag", "relative_intensity": null, "raman_active": true, "kinetic_energy": "O 74%, Se 24%", "motion": "shifts HSeO₃ groups"}, {"frequency_cm-1": 117, "symmetry": "Bg", "relative_intensity": null, "raman_active": true, "kinetic_energy": "O 61%, Se 39%", "motion": "shifts HSeO₃ groups"}, {"frequency_cm-1": 122, "symmetry": "Au (∥ b)", "relative_intensity": 0, "raman_active": false, "kinetic_energy": "O 58%, Co 32%", "motion": "turns HSeO₃ groups"}, {"frequency_cm-1": 133, "symmetry": "Bu (⊥ b)", "relative_intensity": 0, "raman_active": false, "kinetic_energy": "Co 50%, O 40%"}, {"frequency_cm-1": 138, "symmetry": "Au (∥ b)", "relative_intensity": 0, "raman_active": false, "kinetic_energy": "O 42%, Se 28%, Co 28%"}, {"frequency_cm-1": 139, "symmetry": "Ag", "relative_intensity": null, "raman_active": true, "kinetic_energy": "O 59%, Se 38%", "motion": "turns HSeO₃ groups"}, {"frequency_cm-1": 147, "symmetry": "Ag", "relative_intensity": null, "raman_active": true, "kinetic_energy": "O 55%, Se 41%"}, {"frequency_cm-1": 153, "symmetry": "Au (∥ b)", "relative_intensity": 0, "raman_active": false, "kinetic_energy": "O 85%", "motion": "turns HSeO₃ groups"}, {"frequency_cm-1": 158, "symmetry": "Bg", "relative_intensity": null, "raman_active": true, "kinetic_energy": "O 85%", "motion": "turns HSeO₃ groups"}, {"frequency_cm-1": 165, "symmetry": "Bg", "relative_intensity": null, "raman_active": true, "kinetic_energy": "Se 54%, O 45%", "motion": "shifts HSeO₃ groups"}, {"frequency_cm-1": 181, "symmetry": "Au (∥ b)", "relative_intensity": 0, "raman_active": false, "kinetic_energy": "Co 50%, O 42%"}, {"frequency_cm-1": 196, "symmetry": "Bu (⊥ b)", "relative_intensity": 0, "raman_active": false, "kinetic_energy": "Co 43%, O 36%, Se 18%"}, {"frequency_cm-1": 200, "symmetry": "Bu (⊥ b)", "relative_intensity": 0, "raman_active": false, "kinetic_energy": "O 76%"}, {"frequency_cm-1": 209, "symmetry": "Bg", "relative_intensity": null, "raman_active": true, "kinetic_energy": "O 87%", "motion": "shifts H₂O groups"}, {"frequency_cm-1": 212, "symmetry": "Ag", "relative_intensity": null, "raman_active": true, "kinetic_energy": "O 86%", "motion": "shifts H₂O groups"}, {"frequency_cm-1": 213, "symmetry": "Bu (⊥ b)", "relative_intensity": 1, "raman_active": false, "kinetic_energy": "O 83%"}, {"frequency_cm-1": 214, "symmetry": "Au (∥ b)", "relative_intensity": 0, "raman_active": false, "kinetic_energy": "O 64%, Co 27%", "motion": "shifts H₂O groups"}, {"frequency_cm-1": 223, "symmetry": "Bu (⊥ b)", "relative_intensity": 2, "raman_active": false, "kinetic_energy": "Co 59%, Se 22%, O 18%"}, {"frequency_cm-1": 230, "symmetry": "Bg", "relative_intensity": null, "raman_active": true, "kinetic_energy": "O 88%"}, {"frequency_cm-1": 232, "symmetry": "Au (∥ b)", "relative_intensity": 0, "raman_active": false, "kinetic_energy": "O 41%, Co 39%, Se 18%"}, {"frequency_cm-1": 251, "symmetry": "Ag", "relative_intensity": null, "raman_active": true, "kinetic_energy": "O 78%", "motion": "shifts H₂O groups"}, {"frequency_cm-1": 267, "symmetry": "Au (∥ b)", "relative_intensity": 0, "raman_active": false, "kinetic_energy": "O 68%", "motion": "shifts H₂O groups"}, {"frequency_cm-1": 271, "symmetry": "Bu (⊥ b)", "relative_intensity": 2, "raman_active": false, "kinetic_energy": "O 58%, Co 29%"}, {"frequency_cm-1": 285, "symmetry": "Ag", "relative_intensity": null, "raman_active": true, "kinetic_energy": "O 92%", "motion": "shifts H₂O groups"}, {"frequency_cm-1": 295, "symmetry": "Bg", "relative_intensity": null, "raman_active": true, "kinetic_energy": "O 89%"}, {"frequency_cm-1": 302, "symmetry": "Bu (⊥ b)", "relative_intensity": 5, "raman_active": false, "kinetic_energy": "O 78%", "motion": "bends HSeO₃ groups"}, {"frequency_cm-1": 320, "symmetry": "Bg", "relative_intensity": null, "raman_active": true, "kinetic_energy": "O 87%", "motion": "bends HSeO₃ groups"}, {"frequency_cm-1": 322, "symmetry": "Ag", "relative_intensity": null, "raman_active": true, "kinetic_energy": "O 86%", "motion": "bends HSeO₃ groups"}, {"frequency_cm-1": 323, "symmetry": "Bg", "relative_intensity": null, "raman_active": true, "kinetic_energy": "O 84%", "motion": "shifts H₂O groups"}, {"frequency_cm-1": 324, "symmetry": "Au (∥ b)", "relative_intensity": 0, "raman_active": false, "kinetic_energy": "O 85%", "motion": "bends HSeO₃ groups"}, {"frequency_cm-1": 341, "symmetry": "Bu (⊥ b)", "relative_intensity": 0, "raman_active": false, "kinetic_energy": "O 82%", "motion": "bends HSeO₃ groups"}, {"frequency_cm-1": 341, "symmetry": "Ag", "relative_intensity": null, "raman_active": true, "kinetic_energy": "O 92%", "motion": "bends HSeO₃ groups"}, {"frequency_cm-1": 341, "symmetry": "Au (∥ b)", "relative_intensity": 0, "raman_active": false, "kinetic_energy": "O 82%"}, {"frequency_cm-1": 354, "symmetry": "Au (∥ b)", "relative_intensity": 4, "raman_active": false, "kinetic_energy": "O 71%, Co 19%", "motion": "stretches Co–O"}, {"frequency_cm-1": 363, "symmetry": "Bu (⊥ b)", "relative_intensity": 1, "raman_active": false, "kinetic_energy": "O 68%, Co 25%", "motion": "shifts H₂O groups"}, {"frequency_cm-1": 367, "symmetry": "Ag", "relative_intensity": null, "raman_active": true, "kinetic_energy": "O 90%"}, {"frequency_cm-1": 370, "symmetry": "Au (∥ b)", "relative_intensity": 0, "raman_active": false, "kinetic_energy": "O 76%, Co 17%", "motion": "shifts H₂O groups"}, {"frequency_cm-1": 378, "symmetry": "Bu (⊥ b)", "relative_intensity": 3, "raman_active": false, "kinetic_energy": "O 88%", "motion": "bends HSeO₃ groups"}, {"frequency_cm-1": 382, "symmetry": "Bg", "relative_intensity": null, "raman_active": true, "kinetic_energy": "O 87%", "motion": "bends HSeO₃ groups"}, {"frequency_cm-1": 484, "symmetry": "Ag", "relative_intensity": null, "raman_active": true, "kinetic_energy": "O 86%", "motion": "bends HSeO₃ groups"}, {"frequency_cm-1": 488, "symmetry": "Bg", "relative_intensity": null, "raman_active": true, "kinetic_energy": "O 85%", "motion": "bends HSeO₃ groups"}, {"frequency_cm-1": 492, "symmetry": "Bu (⊥ b)", "relative_intensity": 12, "raman_active": false, "kinetic_energy": "O 81%", "motion": "bends HSeO₃ groups"}, {"frequency_cm-1": 505, "symmetry": "Au (∥ b)", "relative_intensity": 0, "raman_active": false, "kinetic_energy": "O 82%", "motion": "bends HSeO₃ groups"}, {"frequency_cm-1": 577, "symmetry": "Ag", "relative_intensity": null, "raman_active": true, "kinetic_energy": "O 54%, H 37%", "motion": "stretches Se–O"}, {"frequency_cm-1": 580, "symmetry": "Au (∥ b)", "relative_intensity": 14, "raman_active": false, "kinetic_energy": "O 56%, H 33%", "motion": "stretches Se–O"}, {"frequency_cm-1": 588, "symmetry": "Bu (⊥ b)", "relative_intensity": 4, "raman_active": false, "kinetic_energy": "H 83%, O 16%", "motion": "turns H₂O groups"}, {"frequency_cm-1": 593, "symmetry": "Bu (⊥ b)", "relative_intensity": 6, "raman_active": false, "kinetic_energy": "O 71%", "motion": "stretches Se–O"}, {"frequency_cm-1": 595, "symmetry": "Bg", "relative_intensity": null, "raman_active": true, "kinetic_energy": "O 53%, H 37%", "motion": "stretches Se–O"}, {"frequency_cm-1": 599, "symmetry": "Ag", "relative_intensity": null, "raman_active": true, "kinetic_energy": "H 65%, O 29%", "motion": "turns H₂O groups"}, {"frequency_cm-1": 620, "symmetry": "Bg", "relative_intensity": null, "raman_active": true, "kinetic_energy": "H 64%, O 29%", "motion": "turns H₂O groups"}, {"frequency_cm-1": 638, "symmetry": "Au (∥ b)", "relative_intensity": 2, "raman_active": false, "kinetic_energy": "H 74%, O 22%", "motion": "turns H₂O groups"}, {"frequency_cm-1": 731, "symmetry": "Ag", "relative_intensity": null, "raman_active": true, "kinetic_energy": "O 64%, H 23%", "motion": "stretches Se–O antisymmetrically"}, {"frequency_cm-1": 738, "symmetry": "Bu (⊥ b)", "relative_intensity": 27, "raman_active": false, "kinetic_energy": "H 53%, O 39%"}, {"frequency_cm-1": 746, "symmetry": "Au (∥ b)", "relative_intensity": 4, "raman_active": false, "kinetic_energy": "O 51%, H 38%", "motion": "stretches Se–O antisymmetrically"}, {"frequency_cm-1": 746, "symmetry": "Bg", "relative_intensity": null, "raman_active": true, "kinetic_energy": "H 75%, O 21%", "motion": "turns H₂O groups"}, {"frequency_cm-1": 753, "symmetry": "Au (∥ b)", "relative_intensity": 11, "raman_active": false, "kinetic_energy": "H 92%", "motion": "bends HSeO₃ groups"}, {"frequency_cm-1": 757, "symmetry": "Ag", "relative_intensity": null, "raman_active": true, "kinetic_energy": "H 98%", "motion": "bends HSeO₃ groups"}, {"frequency_cm-1": 761, "symmetry": "Ag", "relative_intensity": null, "raman_active": true, "kinetic_energy": "H 58%, O 35%"}, {"frequency_cm-1": 783, "symmetry": "Au (∥ b)", "relative_intensity": 12, "raman_active": false, "kinetic_energy": "H 46%, O 44%"}, {"frequency_cm-1": 783, "symmetry": "Bg", "relative_intensity": null, "raman_active": true, "kinetic_energy": "H 77%, O 20%", "motion": "bends HSeO₃ groups"}, {"frequency_cm-1": 787, "symmetry": "Bu (⊥ b)", "relative_intensity": 9, "raman_active": false, "kinetic_energy": "H 78%, O 20%", "motion": "bends HSeO₃ groups"}, {"frequency_cm-1": 800, "symmetry": "Bu (⊥ b)", "relative_intensity": 6, "raman_active": false, "kinetic_energy": "O 50%, H 40%", "motion": "stretches Se–O antisymmetrically"}, {"frequency_cm-1": 808, "symmetry": "Bg", "relative_intensity": null, "raman_active": true, "kinetic_energy": "O 75%", "motion": "stretches Se–O"}, {"frequency_cm-1": 835, "symmetry": "Bu (⊥ b)", "relative_intensity": 6, "raman_active": false, "kinetic_energy": "O 71%, H 19%", "motion": "stretches Se–O symmetrically"}, {"frequency_cm-1": 836, "symmetry": "Au (∥ b)", "relative_intensity": 0, "raman_active": false, "kinetic_energy": "O 80%", "motion": "stretches Se–O symmetrically"}, {"frequency_cm-1": 841, "symmetry": "Bg", "relative_intensity": null, "raman_active": true, "kinetic_energy": "O 61%, H 29%", "motion": "stretches Se–O"}, {"frequency_cm-1": 844, "symmetry": "Ag", "relative_intensity": null, "raman_active": true, "kinetic_energy": "O 78%", "motion": "stretches Se–O symmetrically"}, {"frequency_cm-1": 895, "symmetry": "Au (∥ b)", "relative_intensity": 0, "raman_active": false, "kinetic_energy": "H 91%", "motion": "turns H₂O groups"}, {"frequency_cm-1": 899, "symmetry": "Bg", "relative_intensity": null, "raman_active": true, "kinetic_energy": "H 90%", "motion": "turns H₂O groups"}, {"frequency_cm-1": 902, "symmetry": "Ag", "relative_intensity": null, "raman_active": true, "kinetic_energy": "H 91%", "motion": "turns H₂O groups"}, {"frequency_cm-1": 915, "symmetry": "Bu (⊥ b)", "relative_intensity": 12, "raman_active": false, "kinetic_energy": "H 92%", "motion": "turns H₂O groups"}, {"frequency_cm-1": 1126, "symmetry": "Au (∥ b)", "relative_intensity": 7, "raman_active": false, "kinetic_energy": "H 93%", "motion": "bends HSeO₃ groups"}, {"frequency_cm-1": 1129, "symmetry": "Ag", "relative_intensity": null, "raman_active": true, "kinetic_energy": "H 93%", "motion": "bends HSeO₃ groups"}, {"frequency_cm-1": 1156, "symmetry": "Bu (⊥ b)", "relative_intensity": 7, "raman_active": false, "kinetic_energy": "H 92%", "motion": "bends HSeO₃ groups"}, {"frequency_cm-1": 1162, "symmetry": "Bg", "relative_intensity": null, "raman_active": true, "kinetic_energy": "H 91%", "motion": "bends HSeO₃ groups"}, {"frequency_cm-1": 1618, "symmetry": "Au (∥ b)", "relative_intensity": 4, "raman_active": false, "kinetic_energy": "H 94%", "motion": "bends H₂O groups"}, {"frequency_cm-1": 1631, "symmetry": "Bg", "relative_intensity": null, "raman_active": true, "kinetic_energy": "H 94%", "motion": "bends H₂O groups"}, {"frequency_cm-1": 1639, "symmetry": "Bu (⊥ b)", "relative_intensity": 0, "raman_active": false, "kinetic_energy": "H 94%", "motion": "bends H₂O groups"}, {"frequency_cm-1": 1639, "symmetry": "Ag", "relative_intensity": null, "raman_active": true, "kinetic_energy": "H 94%", "motion": "bends H₂O groups"}, {"frequency_cm-1": 3184, "symmetry": "Bu (⊥ b)", "relative_intensity": 100, "raman_active": false, "kinetic_energy": "H 94%", "motion": "stretches O–H"}, {"frequency_cm-1": 3185, "symmetry": "Ag", "relative_intensity": null, "raman_active": true, "kinetic_energy": "H 94%", "motion": "stretches O–H"}, {"frequency_cm-1": 3189, "symmetry": "Au (∥ b)", "relative_intensity": 26, "raman_active": false, "kinetic_energy": "H 94%", "motion": "stretches O–H"}, {"frequency_cm-1": 3191, "symmetry": "Ag", "relative_intensity": null, "raman_active": true, "kinetic_energy": "H 94%", "motion": "stretches O–H"}, {"frequency_cm-1": 3210, "symmetry": "Bg", "relative_intensity": null, "raman_active": true, "kinetic_energy": "H 94%", "motion": "stretches O–H"}, {"frequency_cm-1": 3213, "symmetry": "Au (∥ b)", "relative_intensity": 10, "raman_active": false, "kinetic_energy": "H 94%", "motion": "stretches O–H"}, {"frequency_cm-1": 3227, "symmetry": "Bg", "relative_intensity": null, "raman_active": true, "kinetic_energy": "H 94%", "motion": "stretches O–H"}, {"frequency_cm-1": 3235, "symmetry": "Bu (⊥ b)", "relative_intensity": 68, "raman_active": false, "kinetic_energy": "H 94%", "motion": "stretches O–H"}, {"frequency_cm-1": 3523, "symmetry": "Ag", "relative_intensity": null, "raman_active": true, "kinetic_energy": "H 94%", "motion": "stretches O–H"}, {"frequency_cm-1": 3529, "symmetry": "Au (∥ b)", "relative_intensity": 32, "raman_active": false, "kinetic_energy": "H 94%", "motion": "stretches O–H"}, {"frequency_cm-1": 3529, "symmetry": "Bg", "relative_intensity": null, "raman_active": true, "kinetic_energy": "H 94%", "motion": "stretches O–H"}, {"frequency_cm-1": 3531, "symmetry": "Bu (⊥ b)", "relative_intensity": 24, "raman_active": false, "kinetic_energy": "H 94%", "motion": "stretches O–H"}]}, "ground_state": {"method": "r²SCAN+U+rVV10", "program": "dft", "energy_above_hull_meV_per_atom": 0, "magnetic_order": "ferromagnetic", "kind_of_order_is_decided_in_this_method": false}, "notes_on_the_results": {"notes": ["Those differ slightly, which adds to the error of any difference between the runs, and can by itself fail a check.", "The field's k-mesh was a little too coarse. So HSE06's response is corrected by half of the change that PBEsol+U shows from that mesh to a converged one, since HSE06's electronic permittivity changed by about that share in our tests. Uncorrected, the mean electronic permittivity is 2.88. In our tests HSE06's electronic permittivity was 5% below the measured one in MnO, and 7 to 25% below PBEsol+U's in four oxides.", "The Born charges, as means over directions and each element's atoms, are 2.28 for Co, 0.67 for H, 2.64 for Se and −1.45 for O. A line's dipole needn't follow from the mean Born charges, since their principal values run from 1.72 to 2.83 for Co, from 0.23 to 1.61 for H, from 1.72 to 3.25 for Se and from −2.62 to −0.72 for O.", "The remaining notes are on the crystal's structure and ground state.", "The magnetic order is undecided, since the lowest states are too close to rank with confidence.", "The gap depends on the order: in r²SCAN+U+rVV10 and on the same k-points, another state, with opposed spins and no net moment, has a gap that is 0.17 eV wider."]}, "run_times": {"this_property": ["r²SCAN+U+rVV10 finite-difference Γ-point phonons with their ground state (34 atoms, 30 k-points, spin-polarised): 22 min on 16 vCPUs (Intel Xeon).", "r²SCAN+U+rVV10 single point with Berry-phase polarisation, 52 runs (34 atoms, 48 k-points, spin-polarised): 16 to 74 s each on 16 vCPUs, summing to 38 min.", "HSE06 single point (34 atoms, 8 k-points, spin-polarised): 49 s on 16 vCPUs (Intel Xeon).", "HSE06 DFPT permittivity and Born charges with their ground state (34 atoms, 8 k-points, spin-polarised): 33 min on 16 vCPUs (Intel Xeon).", "PBEsol+U single point, 2 runs (34 atoms, 30 k-points, spin-polarised): 19 to 27 s each on 4 vCPUs (AMD EPYC).", "PBEsol+U single point (34 atoms, 120 k-points, spin-polarised): 22 s on 16 vCPUs (Intel Xeon).", "PBEsol+U search for the lowest filling of the orbitals (34 atoms, 8 k-points, spin-polarised, light settings): 59 s on 4 vCPUs (AMD EPYC).", "PBEsol+U single point with band energies, 2 runs (34 atoms, 120 k-points, spin-polarised): 22 s (bands at 5 k-points) and 45 s (bands at 85 k-points) on 16 vCPUs (Intel Xeon).", "PBEsol+U DFPT permittivity and Born charges with their ground state (34 atoms, 8 k-points, spin-polarised): 94 s on 16 vCPUs (Intel Xeon).", "PBEsol+U DFPT permittivity and Born charges with their ground state (34 atoms, 30 k-points, further k-points of its own for the field's response, spin-polarised): 2.7 min on 16 vCPUs (Intel Xeon).", "Together these used 27 vCPU-hours."]}}